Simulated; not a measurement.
{"formula": "Au2BiSb", "space_group": "R-3m", "property": "plasma frequency and Fermi velocity", "method": {"name": "r²SCAN+rVV10", "program": "The DFT code and BoltzTraP2 26.3.1", "known_error": "In our tests on 28 metals, its plasma frequencies missed the measured ones by 13% in the median and were mostly too high, most of all in the magnets Fe and FeSn, at 1.7 and 2.6 times the measured."}, "notes": ["BoltzTraP2 interpolated the bands from 4336 irreducible k-points. The sums over the Fermi surface are at 300 K, without spin–orbit coupling. The plasma frequency is Drude's, unscreened. All electrons are taken to have one mean free path λ, which isn't calculated. Correlations that make electrons heavier are left out."], "structure": {"cell": {"a": 4.079, "c": 19.885}, "sites": [["Au", "6c", 0, 0, 0.2446], ["Bi", "3a", 0, 0, 0], ["Sb", "3b", 0, 0, 0.5]], "relaxed_in": "r²SCAN+rVV10", "starting_structure": "a calculated one from the Alexandria database"}, "values": {"plasma_frequency_eV": 8.6, "rms_fermi_velocity_1e5_m_per_s": 12.0, "resistivity_times_mean_free_path_1e-16_ohm_m2": 8.38, "lowest_plasma_frequency_eV": 8.23, "highest_plasma_frequency_eV": 8.78, "resistivity_times_mean_free_path_along_best_axis_1e-16_ohm_m2": 8.18, "resistivity_times_mean_free_path_along_worst_axis_1e-16_ohm_m2": 8.82}, "ground_state": {"method": "r²SCAN+rVV10", "program": "dft", "energy_above_hull_meV_per_atom": 31, "magnetic_order": "none"}, "notes_on_the_results": {"notes": ["The plasma frequency is 8.78 eV in the ab plane and 8.23 along c, with a root mean square of 8.60. On their own k-mesh, these sums have 0.47 states per eV and atom at the Fermi level.", "The resistivity times λ is 8.18 × 10⁻¹⁶ Ω m² in the ab plane and 8.82 along c, with a harmonic mean of 8.38."]}, "run_times": {"this_property": ["r²SCAN+rVV10 single point with band energies, 6 runs (4 atoms, 500 k-points): from 12 s (bands at 213 k-points) to 17 s (bands at 320 k-points) on 4 vCPUs (AMD EPYC), summing to 87 s.", "r²SCAN+rVV10 single point with band energies, 4 runs (4 atoms, 500 k-points): from 6 s (bands at 663 k-points) to 16 s (bands at 2,168 k-points) on 16 vCPUs (AMD EPYC), summing to 49 s.", "BoltzTraP2, band interpolation and Boltzmann transport, 4 runs (4 atoms, 5 bands): from 10 s (98 irreducible k-points) to 22 s (1,513 irreducible k-points) on 4 vCPUs, summing to 55 s.", "BoltzTraP2, band interpolation and Boltzmann transport (4 atoms, 5 bands, 4,336 irreducible k-points): 87 s on 32 vCPUs (AMD EPYC).", "Together these used 69 vCPU-minutes."]}}